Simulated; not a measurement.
{"molecule": "Cr(C2Me2)(CO)4", "what": "How (2-butyne)tetracarbonylchromium ionises, takes up an electron and breaks into ions, in the gas", "formula": "C8H6CrO4", "ligands": {"C2Me2": "2-butyne", "CO": "carbonyl"}, "about": "Each species is calculated as one molecule in vacuum, in its lowest form found. Molecules are chosen to fill series, and some have never been made.", "series": ["The ions of M(C2Me2)(CO)4, in the gas", "The ions of Cr(CO)4L (L neutral), in the gas", "Ions by the loss of C2Me2 from M(C2Me2)(CO)4, in the gas", "Ions by the loss of L from Cr(CO)4L (L neutral), in the gas", "Ions by the loss of CO from M(C2Me2)(CO)4, in the gas", "Ions by the loss of CO from Cr(CO)4L (L neutral), in the gas"], "method": {"program": "PySCF 2.15.1, with density fitting. Our own code converges most of its orbitals, by direct minimisation, moves the atoms, and does some of its sums in a faster order.", "structures": "Relaxed in ωB97X-D3(BJ) and def2-TZVP (def2-SVP on C and H past 12 atoms), with core potentials beyond Kr, and with diffuse s and p functions for an anion. Differences of its forces gave the harmonic vibrations. Hirshfeld's charges and spins rest on spherical, spin-restricted Hartree–Fock atoms in their ground configurations, with fractional fillings.", "search": "A neutral's shapes, conformers and spins were searched with the learned potential OrbMol-v2, and then with DFT. Each ion was relaxed in its likely spins, first in def2-SVP, from the neutral's structure, from forms that the potential proposed and, with up to 8 atoms, from stretched and bent ones. It's the lowest form that any start reached, even if its bonds changed. Other isomers weren't searched for, and may lie lower. For Cr(C2Me2)(CO)4⁺ and Cr(C2Me2)(CO)3, a low form with other bonds that the search had passed over was then tried in ωB97M-V. The ions of Cr(C2Me2)(CO)3 also started from its new form. Whatever its spin, such a further form is given only if, with the shared terms, it's over 0.05 eV below the first in ωB97M-V, and below it in another functional too.", "energies": "Differences of single points on those structures, with all electrons and scalar relativity (X2C), in x2c-TZVPPall with diffuse s, p and d functions (on H, x2c-TZVPall with a diffuse s). Each electronic state is the lowest found in ωB97X-D3(BJ), and the other methods start from it. Open shells are unrestricted, and so is a singlet where that was found to lower it. The main method is ωB97M-V, whose VV10 term is added after convergence, and B2GP-PLYP is a double hybrid. Each species has the spin that is lowest in ωB97M-V, unless all three other functionals put another lower. PBE0, and r²SCAN more so, tend to spread a hole or an extra electron too widely, which makes such ions too stable. An anion counts only if it holds its electron, in ωB97M-V and at its own structure, since the energy of one that doesn't depends on the basis.", "shared_terms": "Every method's value includes the same spin–orbit shift, from two-component X2C with Boettger's screening, in a split-valence basis, with 30% exact and 70% non-collinear Slater exchange, whose spin part is scaled where a transition metal's spin would otherwise change. In tests that scaling itself lowered a state by up to 0.14 eV (2% of an ionisation energy), and which states had it isn't recorded. The shift can also miss much of a degenerate level's lowering, which matters most in small radicals of heavy metals. Adiabatic values and thresholds are for 0 K, with the same unscaled zero-point energies. Vertical ones have none. An affinity is positive where the anion lies below the neutral.", "neutrals_whose_search_was_refined_in_PBE0-D3(BJ)_in_dft": ["Cr(C2Me2)(CO)4", "Cr(CO)4", "MeC≡CMe", "CO"]}, "checks_against_measurements": ["On 24 measured vertical ionisation energies of transition metals' compounds (d⁰ and d¹⁰ halides and oxides, metallocenes and two carbonyls), ωB97M-V is off by a mean of 0.22 eV (2.3%), which passes the limit of 5% that was set beforehand, as do its trends. It had no case like this one, so this counts as unchecked.", "On 23 measured adiabatic ionisation energies of transition metals' compounds (small oxides, carbonyls, Cp compounds and three monofluorides), ωB97M-V is off by a mean of 0.22 eV (2.9%), which passes the limit of 5% that was set beforehand, as do its trends. It had no case like this one, so this counts as unchecked.", "On 36 measured adiabatic electron affinities of transition metals' compounds (mostly oxides and carbonyls, with only two halides), ωB97M-V is off by a mean of 0.20 eV (9.8%), which passes the limit of 12% that was set beforehand, as do its trends. It had no case like this one, so this counts as unchecked.", "On 14 measured vertical detachment energies (two thirds of them of metal halides' closed-shell anions), ωB97M-V is off by a mean of 0.13 eV (2.7%), but that is too few to judge. It gave no value for 1 more. Its mean signed error is -2.0%, and its largest is 0.22 eV. Its differences between related molecules are 17% off, and 5 of the 5 that are clearly not zero have the right sign. The other methods' mean errors are PBE0-D3(BJ) 11.1% on 14, r²SCAN-D4 15.0% on 14, B2GP-PLYP-D3(BJ) 5.4% on 14, CCSD(T) 1.2% on 14.", "On 16 measured thresholds of dissociative ionisation (of halomethanes, three hydrides and three carbonyls), ωB97M-V is off by a mean of 0.25 eV (2.1%), which passes the limit of 3% that was set beforehand, as do its trends. It had no case like this one, so this counts as unchecked.", "Vertical affinities and the other thresholds have no check of their own."], "check_of_the_search": "120 of these molecules, of up to 25 atoms, were drawn at random and calculated again from other starts, with twice the search. Of 63 main-group ones, 59 kept their ionisation energies and adiabatic affinity within 0.05 eV (about 0.5% of an ionisation energy), and in 1 a value changed by over 0.2 eV or only one search found the ion. Of 57 with a transition metal, 54 kept their ionisation energies and adiabatic affinity within 0.05 eV (about 0.5% of an ionisation energy), and in none a value changed by over 0.2 eV or only one search found the ion.", "check_in_a_second_code": "Psi4 1.11 repeated ωB97M-V's single points for 56 small molecules drawn at random, from its own first guess and with no search for the electronic state. Of 99 adiabatic ionisation energies and affinities, 88 agree within 0.02 eV (about 0.2% of an ionisation energy, or 1% of an affinity), and 9 differ by over 0.1 eV. In 8 of those Psi4's total energies are the higher, as they would be if it stopped in a higher state. The median difference is 0.3 meV. ", "doubts": ["Some of these results are doubtful; see the notes after them."], "ionisation": {"vertical_ionisation_energy": {"eV": {"ωB97M-V": 7.48, "PBE0-D3(BJ)": 7.62, "r²SCAN-D4": 7.72, "B2GP-PLYP-D3(BJ)": 8.2}, "agreement": "They agree on its sign, and span 0.72 eV (10% of ωB97M-V's).", "of_which_eV": {"spin–orbit": 0.0}}, "adiabatic_ionisation_energy": {"eV": {"ωB97M-V": 7.07, "PBE0-D3(BJ)": 7.38, "r²SCAN-D4": 7.6, "B2GP-PLYP-D3(BJ)": 8.15}, "agreement": "They agree on its sign, and span 1.08 eV (15% of ωB97M-V's).", "of_which_eV": {"zero-point": -0.03, "spin–orbit": 0.0}}, "the_ion's_relaxation_from_the_neutral's_structure_in_ωB97M-V_eV": -0.38, "the_orbital_that_is_emptied_in_ωB97M-V": {"percent_on": {"Cr 3d": 60, "C 2p": 18, "O 2p": 17}, "rms_radius_Å": 1.7, "without_that_electron_it_is_a": "doublet"}}, "attachment": {"vertical_electron_affinity": {"eV": {"ωB97M-V": 0.44, "PBE0-D3(BJ)": 0.69, "r²SCAN-D4": 0.79, "B2GP-PLYP-D3(BJ)": 0.23}, "agreement": "They agree on its sign, and span 0.56 eV (127% of ωB97M-V's).", "of_which_eV": {"spin–orbit": 0.0}}, "adiabatic_electron_affinity": {"eV": {"ωB97M-V": 0.87, "PBE0-D3(BJ)": 1.13, "r²SCAN-D4": 1.26, "B2GP-PLYP-D3(BJ)": 0.84}, "agreement": "They agree on its sign, and span 0.42 eV (48% of ωB97M-V's).", "of_which_eV": {"zero-point": 0.07, "spin–orbit": 0.0}}, "anion's_vertical_detachment_energy": {"eV": {"ωB97M-V": 1.4, "PBE0-D3(BJ)": 1.64, "r²SCAN-D4": 1.68, "B2GP-PLYP-D3(BJ)": 1.27}, "agreement": "They agree on its sign, and span 0.41 eV (29% of ωB97M-V's).", "of_which_eV": {"spin–orbit": 0.0}}, "the_ion's_relaxation_from_the_neutral's_structure_in_ωB97M-V_eV": -0.35, "the_extra_electron's_orbital_in_the_relaxed_anion_in_ωB97M-V": {"percent_on": {"Cr 3d": 54, "C 2p": 26, "O 2p": 9, "C 2s": 5}, "rms_radius_Å": 1.8, "without_that_electron_it_is_a": "singlet"}}, "breaking": {"a_threshold_is": "The least energy that an electron has to bring, for two parts at rest in their lowest forms. An ion can appear later than that, since no barrier or rate of breaking is calculated, and attachment happens only at the molecule's resonances, which aren't calculated either. A negative threshold means that the step gives out energy. To break a bond into neutrals or an ion pair, an electron usually has to excite the molecule first, which can take several eV more than the energy given. Only the breaks that are listed were calculated, and another, such as one within a ligand or the loss of H2 or HX, may need less.", "breaks": [{"parts": [{"species": "Cr(CO)4", "name": "tetracarbonylchromium", "spins": {"Cr(CO)4": "singlet", "Cr(CO)4⁺": "sextet", "Cr(CO)4⁻": "doublet"}, "in_ωB97M-V_eV": {"adiabatic ionisation energy": 6.25, "adiabatic electron affinity": 1.51}}, {"species": "MeC≡CMe", "name": "2-butyne", "spins": {"MeC≡CMe": "singlet", "MeC≡CMe⁺": "doublet"}, "in_ωB97M-V_eV": {"adiabatic ionisation energy": 9.22}, "notes": ["No form of MeC≡CMe⁻ was found that holds its electron and lies less than 1 eV above MeC≡CMe, in ωB97X-D3(BJ) and without zero-point energy."]}], "thresholds": [{"bond dissociation energy at 0 K": "Cr(C2Me2)(CO)4 → Cr(CO)4 + MeC≡CMe", "eV": {"ωB97M-V": 1.93, "PBE0-D3(BJ)": 2.13, "r²SCAN-D4": 2.18, "B2GP-PLYP-D3(BJ)": 2.21}, "agreement": "They agree on its sign, and span 0.28 eV (15% of ωB97M-V's).", "of_which_eV": {"zero-point": -0.09, "spin–orbit": 0.0}}, {"dissociative ionisation": "e⁻ + Cr(C2Me2)(CO)4 → Cr(CO)4⁺ + MeC≡CMe + 2 e⁻", "eV": {"ωB97M-V": 8.18, "PBE0-D3(BJ)": 9.02, "r²SCAN-D4": 9.88, "B2GP-PLYP-D3(BJ)": 10.11}, "agreement": "They agree on its sign, and span 1.93 eV (24% of ωB97M-V's).", "of_which_eV": {"zero-point": -0.23, "spin–orbit": 0.0}, "dissociation_energy_of_Cr(C2Me2)(CO)4⁺_into_these_in_ωB97M-V_eV": 1.12}, {"dissociative ionisation": "e⁻ + Cr(C2Me2)(CO)4 → Cr(CO)4 + MeC≡CMe⁺ + 2 e⁻", "eV": {"ωB97M-V": 11.15, "PBE0-D3(BJ)": 11.24, "r²SCAN-D4": 11.17, "B2GP-PLYP-D3(BJ)": 11.56}, "agreement": "They agree on its sign, and span 0.41 eV (4% of ωB97M-V's).", "of_which_eV": {"zero-point": -0.2, "spin–orbit": 0.0}, "dissociation_energy_of_Cr(C2Me2)(CO)4⁺_into_these_in_ωB97M-V_eV": 4.08}, {"dissociative attachment": "e⁻ + Cr(C2Me2)(CO)4 → Cr(CO)4⁻ + MeC≡CMe", "eV": {"ωB97M-V": 0.42, "PBE0-D3(BJ)": 0.32, "r²SCAN-D4": 0.17, "B2GP-PLYP-D3(BJ)": 0.48}, "agreement": "They agree on its sign, and span 0.31 eV (74% of ωB97M-V's).", "of_which_eV": {"zero-point": -0.12, "spin–orbit": 0.0}, "dissociation_energy_of_Cr(C2Me2)(CO)4⁻_into_these_in_ωB97M-V_eV": 1.29}, {"ion pair": "e⁻ + Cr(C2Me2)(CO)4 → Cr(CO)4⁻ + MeC≡CMe⁺ + e⁻", "eV": {"ωB97M-V": 9.64, "PBE0-D3(BJ)": 9.43, "r²SCAN-D4": 9.15, "B2GP-PLYP-D3(BJ)": 9.83}, "agreement": "They agree on its sign, and span 0.68 eV (7% of ωB97M-V's).", "of_which_eV": {"zero-point": -0.23, "spin–orbit": 0.0}}]}, {"parts": [{"species": "Cr(C2Me2)(CO)3", "name": "(2-butyne)tricarbonylchromium", "spins": {"Cr(C2Me2)(CO)3": "singlet", "Cr(C2Me2)(CO)3⁺": "sextet", "Cr(C2Me2)(CO)3⁻": "doublet"}, "in_ωB97M-V_eV": {"adiabatic ionisation energy, to Cr(C2Me2)(CO)3⁺ (rearranged)": 6.22, "adiabatic electron affinity, to Cr(C2Me2)(CO)3⁻ (rearranged)": 1.59}, "notes": ["Cr(C2Me2)(CO)3 has 1 further Cr–H contact at a bonding distance (1.81 Å).", "Cr(C2Me2)(CO)3⁺ has 1 stretched or broken Cr–H bond (3.33 Å).", "In the search's def2-SVP, the lowest form with the neutral's bonds is a doublet 0.3 eV higher, which may not be a minimum.", "Cr(C2Me2)(CO)3⁻ has 1 stretched or broken Cr–H bond (3.76 Å).", "In the search's def2-SVP, the lowest form with the neutral's bonds is a doublet 1.3 eV higher, which may not be a minimum."]}, {"species": "CO", "name": "carbon monoxide", "spins": {"CO": "singlet", "CO⁺": "doublet"}, "in_ωB97M-V_eV": {"adiabatic ionisation energy": 14.21}, "notes": ["No form of CO⁻ was found that holds its electron and lies less than 1 eV above CO, in ωB97X-D3(BJ) and without zero-point energy."]}], "thresholds": [{"bond dissociation energy at 0 K": "Cr(C2Me2)(CO)4 → Cr(C2Me2)(CO)3 + CO", "eV": {"ωB97M-V": 1.5, "PBE0-D3(BJ)": 1.8, "r²SCAN-D4": 1.8, "B2GP-PLYP-D3(BJ)": 1.75}, "agreement": "They agree on its sign, and span 0.30 eV (20% of ωB97M-V's).", "of_which_eV": {"zero-point": -0.12, "spin–orbit": 0.0}}, {"dissociative ionisation": "e⁻ + Cr(C2Me2)(CO)4 → Cr(C2Me2)(CO)3⁺ (rearranged) + CO + 2 e⁻", "eV": {"ωB97M-V": 7.72, "PBE0-D3(BJ)": 8.58, "r²SCAN-D4": 9.43, "B2GP-PLYP-D3(BJ)": 9.69}, "agreement": "They agree on its sign, and span 1.97 eV (26% of ωB97M-V's).", "of_which_eV": {"zero-point": -0.27, "spin–orbit": 0.0}, "dissociation_energy_of_Cr(C2Me2)(CO)4⁺_into_these_in_ωB97M-V_eV": 0.65}, {"dissociative ionisation": "e⁻ + Cr(C2Me2)(CO)4 → Cr(C2Me2)(CO)3 + CO⁺ + 2 e⁻", "eV": {"ωB97M-V": 15.71, "PBE0-D3(BJ)": 15.78, "r²SCAN-D4": 15.63, "B2GP-PLYP-D3(BJ)": 15.77}, "agreement": "They agree on its sign, and span 0.15 eV (1% of ωB97M-V's).", "of_which_eV": {"zero-point": -0.12, "spin–orbit": 0.0}, "dissociation_energy_of_Cr(C2Me2)(CO)4⁺_into_these_in_ωB97M-V_eV": 8.65}, {"dissociative attachment": "e⁻ + Cr(C2Me2)(CO)4 → Cr(C2Me2)(CO)3⁻ (rearranged) + CO", "eV": {"ωB97M-V": -0.09, "PBE0-D3(BJ)": 0.02, "r²SCAN-D4": -0.04, "B2GP-PLYP-D3(BJ)": 0.63}, "agreement": "They disagree on its sign, and span 0.72 eV (800% of ωB97M-V's).", "of_which_eV": {"zero-point": -0.18, "spin–orbit": 0.0}, "dissociation_energy_of_Cr(C2Me2)(CO)4⁻_into_these_in_ωB97M-V_eV": 0.78}, {"ion pair": "e⁻ + Cr(C2Me2)(CO)4 → Cr(C2Me2)(CO)3⁻ (rearranged) + CO⁺ + e⁻", "eV": {"ωB97M-V": 14.12, "PBE0-D3(BJ)": 13.99, "r²SCAN-D4": 13.79, "B2GP-PLYP-D3(BJ)": 14.65}, "agreement": "They agree on its sign, and span 0.86 eV (6% of ωB97M-V's).", "of_which_eV": {"zero-point": -0.17, "spin–orbit": 0.0}}]}], "notes": ["In ωB97M-V the lowest dissociative ionisation here is e⁻ + Cr(C2Me2)(CO)4 → Cr(C2Me2)(CO)3⁺ (rearranged) + CO + 2 e⁻, at 7.72 eV. It's the lowest in the other methods too.", "Of the thresholds given, the lowest whose ion keeps its own bonds is e⁻ + Cr(C2Me2)(CO)4 → Cr(CO)4⁺ + MeC≡CMe + 2 e⁻, at 8.18 eV.", "In ωB97M-V the lowest dissociative attachment here is e⁻ + Cr(C2Me2)(CO)4 → Cr(C2Me2)(CO)3⁻ (rearranged) + CO, at -0.09 eV. Another is lower in B2GP-PLYP-D3(BJ).", "Of the thresholds given, the lowest whose ion keeps its own bonds is e⁻ + Cr(C2Me2)(CO)4 → Cr(CO)4⁻ + MeC≡CMe, at 0.42 eV."]}, "structures": [{"species": "Cr(C2Me2)(CO)4", "spin": "singlet", "in_ωB97X-D3(BJ)": {"parts": [{"part": "Cr", "count": 1, "Hirshfeld_charge_e": 0.26}, {"part": "C2Me2", "count": 1, "distances_Å": {"Cr–C": [1.963, 1.963]}, "Hirshfeld_charge_e": -0.03}, {"part": "CO", "count": 2, "distances_Å": {"Cr–C": 1.872}, "Hirshfeld_charge_e": -0.08}, {"part": "CO", "count": 2, "distances_Å": {"Cr–C": 1.88}, "Hirshfeld_charge_e": -0.04}], "angles_degrees": {"C–Cr–C": [86, 102, 166], "C–Cr–C2Me2": [97, 129]}, "zero_point_energy_eV": 3.324, "atoms_Å": "Cr 0.000 0.000 0.000; C -1.442 1.132 -2.741; C -1.230 0.792 -1.308; C -1.769 0.841 -0.132; C -2.979 1.272 0.619; H -1.387 0.228 -3.366; H -2.422 1.610 -2.899; H -0.656 1.816 -3.097; H -2.712 2.001 1.399; H -3.723 1.730 -0.051; H -3.445 0.414 1.127; C 1.557 0.785 0.680; O 2.483 1.328 1.079; C 0.344 -1.825 0.234; O 0.493 -2.954 0.351; C 0.957 -0.168 -1.609; O 1.508 -0.256 -2.609; C -0.594 -0.029 1.783; O -0.988 -0.027 2.858"}}, {"species": "Cr(C2Me2)(CO)4⁺", "spin": "doublet", "⟨S²⟩_in_ωB97M-V": 0.76, "spins_relaxed": ["doublet", "quartet"], "electronic_energies_of_other_low_spins_over_this_one_eV": {"quartet": {"ωB97M-V": 0.24, "PBE0-D3(BJ)": 0.45, "r²SCAN-D4": 0.79, "B2GP-PLYP-D3(BJ)": 1.05}}, "starts_relaxed": {"by the learned potential": 60, "by DFT": 6}, "in_ωB97X-D3(BJ)": {"parts": [{"part": "Cr", "count": 1, "Hirshfeld_charge_e": 0.38, "Hirshfeld_spin": 0.84}, {"part": "C2Me2", "count": 1, "distances_Å": {"Cr–C": [1.982, 1.982]}, "Hirshfeld_charge_e": 0.19, "Hirshfeld_spin": -0.02}, {"part": "CO", "count": 2, "distances_Å": {"Cr–C": 2.004}, "Hirshfeld_charge_e": 0.15, "Hirshfeld_spin": 0.08}, {"part": "CO", "count": 2, "distances_Å": {"Cr–C": 1.923}, "Hirshfeld_charge_e": 0.07, "Hirshfeld_spin": 0.01}], "angles_degrees": {"C–Cr–C": [87, 88, 102, 172], "C–Cr–C2Me2": [94, 128, 130]}, "zero_point_energy_eV": 3.293, "atoms_Å": "Cr 0.000 0.000 0.000; C -1.449 1.106 -2.755; C -1.258 0.786 -1.315; C -1.792 0.835 -0.144; C -2.993 1.246 0.630; H -1.395 0.196 -3.370; H -2.431 1.576 -2.906; H -0.669 1.796 -3.110; H -2.728 1.983 1.404; H -3.737 1.694 -0.044; H -3.449 0.382 1.135; C 1.674 0.826 0.727; O 2.594 1.338 1.124; C 0.353 -1.953 0.245; O 0.499 -3.063 0.359; C 0.902 -0.134 -1.693; O 1.408 -0.202 -2.703; C -0.685 0.020 1.797; O -1.113 0.046 2.844"}}, {"species": "Cr(C2Me2)(CO)4⁻", "spin": "doublet", "⟨S²⟩_in_ωB97M-V": 0.76, "spins_relaxed": ["doublet", "quartet"], "starts_relaxed": {"by the learned potential": 27, "by DFT": 3}, "in_ωB97X-D3(BJ)": {"parts": [{"part": "Cr", "count": 1, "Hirshfeld_charge_e": 0.2, "Hirshfeld_spin": 0.63}, {"part": "C2Me2", "count": 1, "distances_Å": {"Cr–C": [2.023, 2.024]}, "Hirshfeld_charge_e": -0.3, "Hirshfeld_spin": 0.1}, {"part": "CO", "count": 2, "distances_Å": {"Cr–C": 1.859}, "Hirshfeld_charge_e": -0.25, "Hirshfeld_spin": 0.14}, {"part": "CO", "count": 2, "distances_Å": {"Cr–C": 1.857}, "Hirshfeld_charge_e": -0.2, "Hirshfeld_spin": -0.01}], "angles_degrees": {"C–Cr–C": [85, 124, 157], "C–Cr–C2Me2": [101, 118]}, "zero_point_energy_eV": 3.251, "atoms_Å": "Cr 0.000 0.000 0.000; C -1.443 1.144 -2.770; C -1.286 0.825 -1.327; C -1.819 0.873 -0.161; C -3.001 1.284 0.640; H -1.370 0.229 -3.381; H -2.410 1.632 -2.988; H -0.633 1.811 -3.111; H -2.708 1.994 1.432; H -3.784 1.758 0.020; H -3.445 0.413 1.152; C 1.395 1.080 0.588; O 2.311 1.689 0.974; C 0.023 -1.857 0.090; O 0.113 -3.016 0.184; C 1.052 -0.235 -1.512; O 1.678 -0.364 -2.482; C -0.456 -0.091 1.798; O -0.778 -0.128 2.913"}}], "notes_on_the_results": {"doubts": ["ωB97M-V lies 0.86 eV outside the other functionals' range for e⁻ + Cr(C2Me2)(CO)4 → Cr(C2Me2)(CO)3⁺ (rearranged) + CO + 2 e⁻ (and over 0.3 eV for the adiabatic ionisation energy and 1 more threshold), so the main value is unsure. In smaller compounds of transition metals where it did so, CCSD(T) usually lay towards the others.", "The double hybrid lies 0.61 eV outside the other functionals' range for e⁻ + Cr(C2Me2)(CO)4 → Cr(C2Me2)(CO)3⁻ (rearranged) + CO. Either side may be wrong, as where one determinant describes a species badly.", "In the reference determinant of B2GP-PLYP-D3(BJ), Cr(C2Me2)(CO)4⁻ is a mixture of spins (⟨S²⟩ is 0.92, against 0.75 for a pure doublet), which makes B2GP-PLYP-D3(BJ) less sure.", "The methods disagree on the spin of Cr(CO)4⁺: the quartet is lower in PBE0-D3(BJ) and r²SCAN-D4, by up to 0.15 eV. The relaxed Cr(CO)4⁺ is taken as the sextet in every method.", "In the reference determinant of B2GP-PLYP-D3(BJ), Cr(CO)4⁻ is a mixture of spins (⟨S²⟩ is 0.96, against 0.75 for a pure doublet), which makes B2GP-PLYP-D3(BJ) less sure.", "The methods disagree on the spin of Cr(C2Me2)(CO)3⁺: the quartet is lower in PBE0-D3(BJ) and r²SCAN-D4, by up to 0.32 eV. The relaxed Cr(C2Me2)(CO)3⁺ is taken as the sextet in every method.", "The methods disagree on the spin of Cr(C2Me2)(CO)3⁺: the doublet is lower in r²SCAN-D4 and B2GP-PLYP-D3(BJ), by up to 0.44 eV. The relaxed Cr(C2Me2)(CO)3⁺ is taken as the sextet in every method.", "In the reference determinant of B2GP-PLYP-D3(BJ), Cr(C2Me2)(CO)3⁻ is a mixture of spins (⟨S²⟩ is 1.11, against 0.75 for a pure doublet), which makes B2GP-PLYP-D3(BJ) less sure.", "In the reference determinant of B2GP-PLYP-D3(BJ), Cr(C2Me2)(CO)4⁻ at the neutral's structure is a mixture of spins (⟨S²⟩ is 0.94, against 0.75 for a pure doublet), which makes B2GP-PLYP-D3(BJ) less sure."]}, "run_times": ["ωB97X-D3(BJ) relaxations of a neutral species, with its vibrations, and its single points in four functionals and with spin–orbit coupling, and its ions at that structure, its Hartree–Fock orbitals and its dipole in small fields, in PySCF (19 atoms): 1,427 s on 16 vCPUs (AMD EPYC).", "search over the ions' shapes, conformers and spins, with the learned potential OrbMol-v2, 4 runs (9 to 19 atoms): 36 to 258 s each on 4 vCPUs (AMD EPYC, Intel Xeon).", "ωB97X-D3(BJ) relaxations of a cation, with its vibrations, and its single points in four functionals and with spin–orbit coupling, in PySCF (19 atoms): 3,077 s on 16 vCPUs (AMD EPYC).", "ωB97X-D3(BJ) relaxations of an anion, with its vibrations, and its single points in four functionals and with spin–orbit coupling, in PySCF (19 atoms): 4,489 s on 16 vCPUs (AMD EPYC).", "ωB97X-D3(BJ) relaxations of a cation, with a single point in ωB97M-V, in PySCF (19 atoms): 361 s on 8 vCPUs (AMD EPYC).", "ωB97X-D3(BJ) relaxations of a neutral species, with its vibrations, and its single points in four functionals and with spin–orbit coupling, and its ions at that structure, its Hartree–Fock orbitals and its dipole in small fields, in PySCF, 3 runs (9 to 17 atoms): 1,252 to 4,002 s each on 8 vCPUs (AMD EPYC).", "ωB97X-D3(BJ) relaxations of a cation, with its vibrations, and its single points in four functionals and with spin–orbit coupling, in PySCF, 3 runs (9 to 17 atoms): 1,251 to 4,332 s each on 8 vCPUs (AMD EPYC).", "ωB97X-D3(BJ) relaxations of an anion, with its vibrations, and its single points in four functionals and with spin–orbit coupling, in PySCF, 2 runs (9 to 17 atoms): 2,830 to 4,690 s each on 8 vCPUs (AMD EPYC).", "ωB97X-D3(BJ) relaxations of a neutral species, with its vibrations, and its single points in four functionals and with spin–orbit coupling, and its ions at that structure, its Hartree–Fock orbitals and its dipole in small fields, in PySCF, 2 runs (2 to 10 atoms): 21 to 196 s each on 4 vCPUs (AMD EPYC).", "ωB97X-D3(BJ) relaxations of a cation, with its vibrations, and its single points in four functionals and with spin–orbit coupling, in PySCF, 2 runs (2 to 10 atoms): 26 to 349 s each on 4 vCPUs (AMD EPYC).", "ωB97X-D3(BJ) relaxations of an anion, in PySCF, 2 runs (2 to 10 atoms): 14 to 78 s each on 4 vCPUs (AMD EPYC).", "search over shapes, conformers and spins, with the learned potential OrbMol-v2 (17 atoms): 127 s on 4 vCPUs (AMD EPYC).", "ωB97X-D3(BJ) relaxations of an anion, with a single point in ωB97M-V, in PySCF (17 atoms): 593 s on 8 vCPUs (AMD EPYC)."]}